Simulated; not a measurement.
{"formula": "HoZn2", "space_group": "Imma", "property": "phonon-limited electrical resistivity", "method": {"name": "Harmonic phonons and their coupling to the electrons by linear response in r²SCAN, without spin–orbit coupling, and then the Boltzmann equation, whose result our own script scales to the converged plasma energy", "program": "our DFT code", "known_error": "In our tests it gave 0.35 to 1.6 times the measured resistivities of 37 compounds, and typically 0.85 times, but no crystal in those tests has 4f moments."}, "notes": ["The mesh of phonons stands for a supercell 12 Å wide. The electrons' smearing of 0.4 eV, with which the phonons were calculated, can hide a weak charge-density wave. For the sums over the Fermi surface, the phonons and their coupling were interpolated onto a much denser mesh.", "The resistivity that is given without an axis is the inverse of the conductivity's mean over directions, the mean free path is a mean too, and the plasma energy a root mean square.", "The 4f moments of Ho, which would scatter the carriers too, are left out.", "In our tests on 20 superconductors, λ in r²SCAN was typically 1.5 times the value inferred from experiment.", "The remaining notes are on the crystal's structure and ground state.", "Ho is calculated as trivalent, with its 4f electrons held in the core, so their moment and levels are left out. Its PAW file is pslibrary's, regenerated with an added f projector that was set by agreement with VASP."], "caution": "Some of these results are doubtful; see the notes after them.", "values": {"resistivity_300K_microohm_cm": 31, "resistivity_by_axis_300K_microohm_cm": {"a": 24, "b": 34, "c": 38}, "resistivity_rise_300K_percent_per_K": 0.35, "resistivity_77K_microohm_cm": 6.1, "resistivity_of_8nm_wire_along_best_of_three_axes_300K_microohm_cm": 34, "current_weighted_mean_free_path_300K_nm": 5.3, "drude_lifetime_300K_fs": 8.7, "electronic_thermal_conductivity_by_wiedemann_franz_300K_W_per_m_K": 24, "plasma_energy_eV": 4.3, "plasma_energy_by_axis_eV": {"a": 4.9, "b": 4.1, "c": 3.8}, "root_mean_square_fermi_speed_1e6_m_per_s": 0.52, "states_of_both_spins_at_fermi_level_per_eV_per_atom": 0.49, "electron_phonon_coupling_lambda": 0.45, "transport_electron_phonon_coupling": 0.48, "phonon_energy_below_which_half_of_the_transport_coupling_lies_meV": 11, "phonon_energy_below_which_half_of_the_resistivity_at_77K_lies_meV": 10}, "structure": {"cell": {"a": 4.405, "b": 7.006, "c": 7.492}, "sites": [["Ho", "4e", 0, 0.25, 0.0281], ["Zn", "8h", 0, 0.0424, 0.666]], "relaxed_in": "r²SCAN", "starting_structure": "a measured one from the Crystallography Open Database"}, "ground_state": {"method": "r²SCAN", "program": "our DFT code", "energy_above_hull_meV_per_atom": 0, "magnetic_order_without_4f_moments": "none"}, "notes_on_the_results": {"notes": ["In μΩ cm, the resistivity is 1207 times the transport coupling, λ_tr, over the square of the plasma energy in eV, times 0.98 for how fully 300 K excites the phonons, and times 1.00 for the rest: the current favours the states that scatter least, and the bands change within kT of the Fermi level. The rise with temperature and the value at 77 K are by Ziman's formula, which at 77 K lay 10 to 80% above the full Boltzmann equation in our tests.", "The wire is a square one along a, the best of three directions at right angles, whose walls scatter every electron diffusely. Wires in other directions may differ: in our two tests on cubic metals, they gave up to 7% more in NiAl, and about twice as much in ReO₃.", "The mean free path isn't scaled to the converged plasma energy, and its convergence with the mesh for the Fermi surface wasn't checked. With an eighth of the points on the mesh for the Fermi surface, the resistivity comes out within 1%, and the wire's differs by under 1%. The full mesh's density of states is within 3% of the converged one. The phonons' own mesh wasn't refined. At q = (0, 0.5, 0.5) and q = (0.5, 0, 0.5) in the reciprocal axes of the cell that is given, where a distortion would double the primitive cell, the phonons are merely interpolated, so an instability there could be missed.", "The remaining notes are on the crystal's structure and ground state.", "Only estimates put some other structures of this formula higher, so one may still be lower. They rest partly on a stored DFT result in VASP's r²SCAN, shifted by a fit to the scale of our DFT code's r²SCAN, and partly on structures that a learned potential relaxed, and DFT didn't."]}, "run_times": {"this_property": ["Our DFT code, r²SCAN single point, 2 runs (6 atoms): 6 s (75 k-points) and 20 s (768 k-points) on 4 vCPUs (Intel Xeon).", "Our DFT code, r²SCAN relaxation (6 atoms, 360 k-points, 4 steps): 31 s on 4 vCPUs (Intel Xeon).", "Our DFT code, r²SCAN DFPT electron–phonon coupling with its ground state, Boltzmann resistivity and Eliashberg equations (6 atoms, 432 k-points, 16-point q-mesh, 8,192-point fine k- and q-mesh): 22 min on 60 vCPUs (AMD EPYC).", "Together these used 22 vCPU-hours."]}}